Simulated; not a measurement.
{"formula": "GeSi", "space_group": "F-43m", "property": "point defect", "of": {"defect": "As on Ge's site"}, "method": {"name": "HSE06 supercell at one k-point, with the atoms held where r²SCAN left them after a search in PBEsol, and corrected for its size", "program": "VASP 6.6.1, with our DFT code for the band gap and the permittivities, and pydefect 0.10.1 for the correction", "known_error": "Twenty donors' levels were 0.13 eV from measured ones on average, but the eight deeper than 0.1 eV were 0.3 off and the worst 1.2."}, "notes": ["Charges from +1 to −1 were calculated, in a supercell of 54 atoms whose images lie 11.8 Å apart. There, at one mean-value k-point, away from Γ, VASP relaxed ten defect structures with PBEsol, and then, with r²SCAN, the best at each charge that the defect held. A relaxation stops, often at its first step in the second functional, once it is predicted to gain under 4 meV more in the first or 8 meV in the second, and that gain is counted. One that runs out of steps may have up to 50 meV left. The size correction (after Kumagai and Oba) uses a static permittivity of 13.0.", "Only the nearest neighbours are listed, so longer bonds may be left out."], "caution": "Some of these results are doubtful; see the notes after them.", "values": {"host_band_gap_eV": 1.1, "stable_charges": [1, 0], "further_charges_may_be_stable": true, "transition_levels": [{"charges": "+1/0", "above_valence_band_eV": null, "below_conduction_band_eV": null}]}, "structure": {"cell": {"a": 5.545}, "sites": [["Ge", "4a", 0, 0, 0], ["Si", "4c", 0.25, 0.25, 0.25]], "relaxed_in": "r²SCAN", "starting_structure": "a calculated one from the Materials Project"}, "ground_state": {"method": "r²SCAN", "program": "our DFT code", "energy_above_hull_meV_per_atom": 13, "magnetic_order": "none"}, "notes_on_the_results": {"notes": ["VASP then ran HSE06 on two of the defect's structures and on the perfect cell, with the atoms held. Those are the states that were stable in r²SCAN or might become so, and the hybrid hasn't tested any other charge. The valence-band top is the perfect cell's highest level, moved by r²SCAN's step from its k-point to the true top, and the gap of 1.1 eV is HSE06's by our DFT code.", "As the Fermi level rises through the gap, the defect's charge goes from +1 to 0. (+1/0) isn't settled: at a charge of 0, the search for a trapped electron found only one that has at most a quarter of its orbital on any one atom, and whose depth this method can't give. It isn't known whether the defect can turn negative.", "Counting from the valence-band top, the study from r²SCAN's energies, in the same gap, has (+1/0) not settled.", "At a charge of +1, it has 4 Si at 2.44 Å, where Ge had 4 Si at 2.40 Å.", "At a charge of −1 the extra electrons spread widely from each of the search's usual starting structures that settled in PBEsol, whose conduction band lies too low. So four distorted starting structures were relaxed again at a k-point where that band lies 0.15 eV higher. None gave a settled structure with those electrons localised in the gap. A DX centre isn't ruled out.", "These further numbers aren't settled. By HSE06's own states, at +1 and 0, (+1/0) lies 0.13 eV inside the conduction band.", "Another form of this crystal is 5 meV per atom lower, so this one may be unstable to a distortion that this supercell can't hold.", "The remaining notes are on the crystal's structure and ground state.", "At its size, the gap in r²SCAN is typically 20 to 40% too narrow, by our tests, and can be under half the real one."]}, "run_times": {"this_property": ["Our DFT code, r²SCAN single point (2 atoms, 6×6×6 k-mesh): 2 s on 4 vCPUs (AMD EPYC 9R05).", "Our DFT code, HSE06 single point with band energies (2 atoms, 7×7×7 k-mesh, bands at 2 k-points): 6 s on 16 vCPUs (AMD EPYC).", "Our DFT code, r²SCAN single point with band energies (2 atoms, 432 k-points, bands at 4 k-points): 3 s on 4 vCPUs (Intel Xeon 6975P-C).", "Our DFT code, r²SCAN DFPT Γ-point phonons, permittivity and Born charges with their ground state (2 atoms, 7×7×7 k-mesh, 10×10×10 k-mesh for the density and further k-points of its own for the field's response): 12 s on 4 vCPUs (Intel Xeon 6975P-C).", "pydefect, finite-size charge corrections, 16 runs: 2 s each on 4 vCPUs, summing to 32 s.", "Its runs, timed or not, include those on the perfect crystal, and the semilocal search for the defect's structures."]}}